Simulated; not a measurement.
{"formula": "CoBrF", "space_group": "C2/m", "property": "orbital make-up of the electronic states", "method": {"name": "r²SCAN+U+rVV10 (U = 2.3 eV on Co), with Löwdin's projections of the states", "program": "our DFT code", "known_error": "In our tests on eleven compounds of Cr to Ni, VASP's U, which acts on other orbitals than our DFT code's, gave the d states 1 to 9 points more of the valence edge, in one made the lowest empty state another band's, and moved the d states' centre up by up to 0.4 eV and the anion's p down by up to 0.6 in the five where those were compared, while another choice of orbitals often changes a share by 10 to 60% of itself."}, "notes": ["Our DFT code projects the states on free atoms' orbitals, made orthogonal by Löwdin's method, and our own script averages over energy, so counts and shares are approximate.", "A shell's centre is the mean energy of the middle 80% of its filled states, over all its element's atoms, and its marks are the means around their 10% and 90% points. Its count includes its share of the bonds, so a formally empty shell has one too.", "What a shell has below the lowest energy that is counted, as in the 2s bands of N, O and F, is left out, so its count can be short.", "Energies are from the valence-band top, and states are counted down to −12 eV. A shell may have gaps between its marks, so its centre is a mean and needn't be a level. Weight in a distant band can pull a mark far out, and the centre too.", "The U lowers the filled states of the shell that it acts on and raises the empty ones, so these figures depend on its size.", "The shares of the highest filled and the lowest empty state are means over any states that are degenerate with them. Those within 0.3 eV can differ, since a flatter band nearby can outweigh that state.", "The rest of the states lies in shells that aren't named, such as most elements' outer s, or in no orbital, as between the atoms. Most metals' empty p shells aren't projected on, so their neighbours' counts and shares take in part of that weight.", "These states are calculated without spin–orbit coupling, which would split Br 4p.", "The remaining notes are on the crystal's structure and ground state.", "In our tests on five chlorides and bromides, the gap in r²SCAN with a U was up to 1.5 eV too narrow. We have tested no fluoride, whose gap may be several eV too narrow.", "r²SCAN+U+rVV10 can choose the wrong magnetic order, or give one to a crystal that really has none."], "caution": "The crystal's structure or ground state is in some doubt; see the notes after the results.", "structure": {"cell": {"a": 11.587, "b": 3.484, "c": 5.803, "beta": 110.23}, "sites": [["Co", "4i", 0.2517, 0, 0.2355], ["Br", "4i", 0.3938, 0, 0.6797], ["F", "4i", 0.1747, 0, 0.8617]], "relaxed_in": "r²SCAN+U+rVV10 (U = 2.3 eV on Co)", "starting_structure": "a calculated one from the Alexandria database"}, "values": {"filled_shells": {"Co 3d": {"electrons_per_atom": 7.2, "centre_eV": -3.39, "lower_mark_eV": -5.9, "upper_mark_eV": -1.2}, "Br 4p": {"electrons_per_atom": 5.5, "centre_eV": -2.3, "lower_mark_eV": -4.4, "upper_mark_eV": -0.7}, "F 2p": {"electrons_per_atom": 5.7, "centre_eV": -4.67, "lower_mark_eV": -6.2, "upper_mark_eV": -2.5}}, "shares_within_0.3_eV_of_the_valence_band_top_percent": {"Br 4p": 80, "Co 3d": 18, "F 2p": 2, "the rest": 1}, "shares_within_0.3_eV_of_the_conduction_band_bottom_percent": {"Co 3d": 95, "Br 4p": 2, "F 2p": 1, "the rest": 3}, "shares_of_the_highest_filled_state_percent": {"Br 4p": 86, "Co 3d": 12, "F 2p": 2}, "shares_of_the_lowest_empty_state_percent": {"Co 3d": 91, "F 2p": 1, "Br 4p": 1, "the rest": 7}}, "ground_state": {"method": "r²SCAN+U+rVV10", "program": "our DFT code", "energy_above_hull_meV_per_atom": 65, "magnetic_order": "antiferromagnetic"}, "notes_on_the_results": {"notes": ["The remaining notes are on the crystal's structure and ground state.", "The electrons with a U may settle in several states, and this is the lowest that a search found in this cell."]}, "run_times": {"this_property": ["Our DFT code, r²SCAN+U+rVV10 single point with density of states (12 atoms, 8×8×8 k-mesh, 17×17×17 k-mesh for the density of states, spin-polarised): 4.4 min on 16 vCPUs (Intel Xeon)."]}}